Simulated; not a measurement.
{"formula": "Ba2V4Te3O18", "space_group": "C2/c", "property": "each d shell's own U and V, and the gap and moments with them", "method": {"name": "linear response for U and V, starting from the crystal as relaxed in r²SCAN", "program": "dft", "settings": {"element": "V"}, "run_in": "PBEsol+U+V", "as_run": ["The DFT code calculated U and V by linear response in PBEsol, without spin and with no atom moved, and repeated that until they were self-consistent."], "by_quantity": ["band gap: PBEsol with its own U and V"], "in_general": "U, the repulsion within a d shell, and V, that with the ligands' p shells, come from their occupations' response to shifted levels, self-consistently in PBEsol, on the ground state's structure and magnetic order. A U belongs to its functional and orbitals, here the 2+ ions'. Gaps missed measured ones by 0.7 eV on average. A 3d oxide's valence top can be falsely O p, as in LiCoO₂. The DFT code calculates the states, their responses and each U and V. Our own scripts take means, gaps and orbitals' shares from its outputs, and the middle of any V that it gives only as a range.", "caveats": ["U and V are calculated, but the orbitals on which they act were chosen here partly for giving gaps nearer to some measured ones, perhaps including this crystal's."]}, "notes": ["The DFT code calculated U and V by linear response in PBEsol, without spin and with no atom moved, and repeated that until they were self-consistent."], "values": {"mean_U_by_linear_response_in_eV": 6.59, "mean_V_to_the_ligands_by_linear_response_in_eV": 1.55, "band_gap_by_PBEsol+U+V_in_eV": 3.63, "largest_moment_of_an_atom_by_PBEsol+U+V_in_μB": 0, "d_share_of_the_valence-band_top_by_PBEsol+U+V_in_%": 3}, "structure": {"cell": {"a": 19.897, "b": 5.672, "c": 14.824, "beta": 99.09}, "sites": [["Ba", "8f", 0.1648, 0.0761, 0.2937], ["V", "8f", 0.0169, 0.1014, 0.101], ["V", "8f", 0.2264, 0.0269, 0.0881], ["Te", "4e", 0, 0.635, 0.25], ["Te", "8f", 0.1102, 0.3965, 0.9681], ["O", "8f", 0.0264, 0.1814, 0.9822], ["O", "8f", 0.0442, 0.1438, 0.6848], ["O", "8f", 0.054, 0.2205, 0.3764], ["O", "8f", 0.0793, 0.278, 0.1483], ["O", "8f", 0.0909, 0.3157, 0.843], ["O", "8f", 0.167, 0.1209, 0.9872], ["O", "8f", 0.1962, 0.1863, 0.6443], ["O", "8f", 0.1942, 0.4258, 0.4359], ["O", "8f", 0.2371, 0.252, 0.1593]], "relaxed_in": "r²SCAN", "starting_structure": "a measured one from the Crystallography Open Database"}, "notes_on_the_results": {"notes": ["U: V1 6.68 and V2 6.50 eV. V: V–O 1.85 eV at 1.64 Å and 1.13 eV at 2.12 Å, with 1.37 to 1.74 eV at lengths between.", "Raising the d levels of one V atom drives electrons out of its shell at 0.463 per eV with the potential held, and at 0.121 once the other electrons have responded, on average over the V atoms. U is roughly the difference of those two rates' reciprocals.", "Occupations of the natural d orbitals, out of 1: V1, 3.08 electrons, 0.38, 0.36, 0.28 × 2, 0.25 of each spin; V2, 3.17 electrons, 0.38, 0.35, 0.31, 0.27 × 2 of each spin.", "Band gap: U and V give 3.63 eV, the same U alone gives 3.25 eV, and plain PBEsol gives 2.88 eV.", "Within 0.3 eV of the k-mesh's band edges, the valence band is 78% O p, 8% Te p and 3% V d, and the conduction band 38% V d, 36% Te p and 16% O p. Here d is counted on the 2+ ions' orbitals."]}, "run_times": {"this_calculation": ["PBEsol+U+V self-consistent Hubbard parameters by DFPT with ground states and bands (54 atoms, 3 k-points, 3-point q-mesh): 43 min on 60 vCPUs (AMD EPYC)."]}}